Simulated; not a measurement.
{"formula": "TaNbMoCr", "space_group": "F-43m", "property": "magnetic moments under pressure", "method": {"name": "r²SCAN, from cells of slightly less and more volume with the shape and atoms relaxed, at 0 K", "program": "dft", "known_error": "In our tests of r²SCAN on three strongly magnetic metals, the net moment's fall with pressure was within 12% of the measured one in two of them, but three times too small in YFe₂, and in 29 crystals whose d ln m/d ln V was 1 or more, another meta-GGA found no magnetic order in half, and typically differed by a factor of two in the rest."}, "notes": ["The values leave out spin–orbit coupling.", "The remaining notes are on the crystal's structure and ground state.", "r²SCAN puts the magnetic metals Cr, Fe and Co too low in energy beside many of their compounds, so one that has been made can seem unstable, most of all where that element is among its competing phases.", "r²SCAN can give a metal moments that are too large, or that the real one lacks, and can choose the wrong order."], "caution": "The crystal's structure or ground state is in some doubt; see the notes after the results.", "values": {"log_moment_slope_with_log_volume": 6.0, "hydrostatic_bulk_modulus_GPa": 189}, "structure": {"cell": {"a": 6.335}, "sites": [["Ta", "4a", 0, 0, 0], ["Nb", "4b", 0.5, 0.5, 0.5], ["Mo", "4c", 0.25, 0.25, 0.25], ["Cr", "4d", 0.75, 0.75, 0.75]], "relaxed_in": "r²SCAN", "starting_structure": "a calculated one from the Alexandria database"}, "ground_state": {"method": "r²SCAN", "program": "dft", "energy_above_hull_meV_per_atom": 111, "magnetic_order": "antiferromagnetic"}, "notes_on_the_results": {"notes": ["With 2% less and more volume (steps of 0.02 in ln V), and the shape and atoms relaxed, in the same magnetic order, the pressure changes by +3.96 and −3.59 GPa, which is a bulk modulus of 189 GPa.", "The integral of the spin density's size, which is 0.45 μB per atom, changes by −12.19% when squeezed and by +11.82% when stretched, so d ln m/d ln V is 6.00.", "The remaining notes are on the crystal's structure and ground state.", "In its magnetic order, a distortion strains the crystal by up to 0.5%, which is averaged out in the structure that is given."]}, "run_times": {"this_property": ["r²SCAN relaxation in a fixed cell, 5 runs (8 atoms, 720 k-points, spin-polarised, 1 step): 9 to 31 s each on 16 vCPUs, summing to 1.8 min."]}}